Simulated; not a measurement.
{"formula": "Sc2Se3", "space_group": "C2/m", "property": "quasiparticle band gap", "method": {"name": "G₀W₀ from r²SCAN, without phonons or spin–orbit coupling, but for the values that name the coupling", "program": "dft", "known_error": "In our tests on 44 semiconductors without heavy atoms, none an oxide, G₀W₀ from r²SCAN missed the measured band gap by 0.15 eV on average, and was more often too wide."}, "notes": ["For the gap with spin–orbit coupling, each band edge is moved as the coupling moves it in r²SCAN.", "Excitons absorb light below this gap: by some tens of meV in a covalent semiconductor, by up to several tenths of an eV in an oxide, and by 1 to 4 eV where molecular ions or separate groups, such as NO₂⁻ or VO₄³⁻, hold them.", "The DFT code gives the quasiparticle levels, and our own scripts extrapolate them in plane waves and k-points and interpolate them onto a denser mesh of k-points.", "Coordinates of k are in the reciprocal axes of the conventional cell."], "caution": "Some of these results are doubtful; see the notes after them.", "structure": {"cell": {"a": 6.67, "b": 11.542, "c": 6.666, "beta": 109.55}, "sites": [["Sc", "2a", 0, 0, 0], ["Sc", "2d", 0, 0.5, 0.5], ["Sc", "4g", 0, 0.3339, 0], ["Se", "4i", 0.2565, 0, 0.7514], ["Se", "8j", 0.2487, 0.3362, 0.7553]], "relaxed_in": "r²SCAN", "starting_structure": "a calculated one from the Alexandria database"}, "values": {"band_gap_eV": 1.94, "gap_type": "indirect", "valence_top_at": "Γ", "conduction_bottom_at": "zone-boundary point k = (0, 1, 0)", "least_direct_gap_eV": 2.59, "least_direct_gap_at": "zone-boundary point k = (0, 1, 0)", "numerical_error_eV": 0.08, "quasiparticle_weight_at_valence_top": 0.76, "quasiparticle_weight_at_conduction_bottom": 0.74, "gap_between_the_same_states_in_r²SCAN_eV": 0.92, "gap_between_the_same_states_with_bare_exchange_eV": 8.1, "band_gap_with_spin_orbit_eV": 1.81, "least_direct_gap_with_spin_orbit_eV": 2.57}, "measured": ["Measured on Sc2Se3 (Fddd): band gap 2.13 eV."], "ground_state": {"method": "r²SCAN", "program": "dft", "energy_above_hull_meV_per_atom": 0, "band_gap_eV": 0.93, "magnetic_order": "none"}, "notes_on_the_results": {"notes": ["On 27 k-points, with the screening and the empty bands cut off at 100 eV, G₀W₀'s gap is an unconverged 1.79 eV. Extrapolating the mesh, from 12 and 27 points, changes that by +0.04 eV. Extrapolating the basis, by runs with harder PAW files and cutoffs of up to 260 eV on a coarser mesh, and by a remainder that is fitted to higher cutoffs in small cells, changes it by +0.11 eV. The numerical error is about ±0.08 eV, mostly from the basis.", "G₀W₀ more than doubles r²SCAN's gap, so it depends more than usual on that start. In our tests on 14 such crystals, a start from HSE06 gave 0.1 to 1.3 eV more, with a median of 0.45."]}, "run_times": {"this_property": ["G₀W₀@r²SCAN quasiparticle energies with their ground state, 4 runs (10 atoms): from 13 s (4 k-points, 619 bands, 100 eV screening cutoff) to 35 s (4 k-points, 1,234 bands, 165 eV screening cutoff) on 4 vCPUs (AMD EPYC), summing to 86 s.", "G₀W₀@r²SCAN quasiparticle energies with their ground state, 2 runs (10 atoms): 14 s (3×3×3 k-mesh, 619 bands, 100 eV screening cutoff) and 33 s (4 k-points, 2,372 bands, 260 eV screening cutoff) on 16 vCPUs (AMD EPYC).", "r²SCAN single point with band energies (10 atoms, 96 k-points, bands at 11 k-points): 14 s on 4 vCPUs (AMD EPYC).", "r²SCAN+SOC single point with band energies (10 atoms, 4×4×4 k-mesh, with a search for the band edges over many further k-points): 16 s on 16 vCPUs (AMD EPYC).", "Together these used 23 vCPU-minutes."]}}